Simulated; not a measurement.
{"formula": "CaZn4Al2", "space_group": "I4/mmm", "property": "electric field gradients and quadrupole couplings", "method": {"name": "r²SCAN", "program": "dft", "known_error": "In our tests on 74 crystals, 83 quadrupole couplings of various elements lay typically 10% from the measured ones, and within 25% four times in five, though small ones can be far off."}, "notes": ["The gradients are for atoms at rest. Vzz is the tensor's principal value of largest size. A coupling is the size of eQVzz/h, for the isotope's tabulated quadrupole moment Q (Stone, IAEA, INDC(NDS)-0833, 2021)."], "caution": "Some of these results are doubtful; see the notes after them.", "values": {"sites": {"Ca": {"Vzz_1e21_V_per_m2": -0.05, "asymmetry": 0.0, "isotope": "43Ca", "quadrupole_coupling_size_MHz": 0.046, "highest_NQR_line_MHz": 0.01}, "Zn": {"Vzz_1e21_V_per_m2": 1.24, "asymmetry": 0.31, "isotope": "67Zn", "quadrupole_coupling_size_MHz": 3.67, "highest_NQR_line_MHz": 1.08}, "Al": {"Vzz_1e21_V_per_m2": -1.35, "asymmetry": 0.0, "Vzz_axis": "along c (towards a neighbouring Al)", "isotope": "27Al", "quadrupole_coupling_size_MHz": 4.77, "highest_NQR_line_MHz": 1.43}}}, "structure": {"cell": {"a": 6.771, "c": 5.198}, "sites": [["Ca", "2a", 0, 0, 0], ["Zn", "8h", 0.3076, 0.3076, 0], ["Al", "4d", 0, 0.5, 0.25]], "relaxed_in": "r²SCAN", "starting_structure": "a calculated one from the Alexandria database"}, "ground_state": {"method": "r²SCAN", "program": "dft", "energy_above_hull_meV_per_atom": 113, "magnetic_order": "none"}, "notes_on_the_results": {"notes": ["By Löwdin's projections, Al's p orbital along the axis of Vzz holds 0.88 electrons, and the two across it 1.06 each on average. These counts move charge from anions to cations, so they compare only between sites with like neighbours, and to about 0.03 electron. In our tests an imbalance of under 0.2 electron followed the gradient poorly.", "At Ca and Zn, a coarser mesh of k-points may change the gradient by up to a quarter, or by 0.04 × 10²¹ V/m² where it is small."]}, "run_times": {"this_property": ["r²SCAN single point with electric field gradients (7 atoms, 16×16×16 k-mesh): 11 s on 16 vCPUs (AMD EPYC).", "r²SCAN single point with electric field gradients (7 atoms, 1,536 k-points): 20 s on 4 vCPUs (Intel Xeon).", "r²SCAN single point (7 atoms, 720 k-points): 13 s on 4 vCPUs (Intel Xeon).", "Together these used 5.1 vCPU-minutes."]}}